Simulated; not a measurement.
{"formula": "Na4Li5(BO3)3", "space_group": "C2/c", "property": "Bader charges", "method": {"name": "r²SCAN, with Bader's analysis of the density", "program": "our DFT code", "known_error": "In our tests on over 100 crystals, our DFT code's and VASP's mean charges of an element differed by 0.01 e in the median, and by about 0.3 e at most, in perchlorates, where our DFT code's match a calculation with all the electrons."}, "notes": ["A Bader charge is not an oxidation state: in a salt it's usually smaller, and in an alloy it also counts how the atoms share the space.", "Our own script averages the atoms' charges, and gives any maximum of the density on a bond between two like atoms of a non-metal or metalloid to those atoms.", "The remaining notes are on the crystal's structure and ground state.", "The gap in r²SCAN is typically 20 to 30% too narrow, by our tests."], "structure": {"cell": {"a": 12.366, "b": 7.299, "c": 9.73, "beta": 107.64}, "sites": [["Na", "8f", 0.1213, 0.2423, 0.0154], ["Na", "8f", 0.2217, 0.4448, 0.285], ["Li", "4e", 0, 0.2783, 0.25], ["Li", "8f", 0.0455, 0.0312, 0.6397], ["Li", "8f", 0.0929, 0.3899, 0.5116], ["B", "4e", 0, 0.6049, 0.25], ["B", "8f", 0.1676, 0.0844, 0.404], ["O", "4e", 0, 0.7929, 0.25], ["O", "8f", 0.0275, 0.4943, 0.6448], ["O", "8f", 0.088, 0.1205, 0.4765], ["O", "8f", 0.1455, 0.1463, 0.2632], ["O", "8f", 0.2365, 0.4853, 0.0291]], "relaxed_in": "r²SCAN", "starting_structure": "a measured one from the Crystallography Open Database"}, "values": {"mean_charges_e": {"Na": 0.88, "Li": 0.89, "B": 2.39, "O": -1.68}, "mean_basin_volumes_Å3": {"Na": 8.5, "Li": 2.9, "B": 1.6, "O": 17.3}}, "ground_state": {"method": "r²SCAN", "program": "our DFT code", "energy_above_hull_meV_per_atom": 0, "magnetic_order": "none"}, "run_times": {"this_property": ["Our DFT code, r²SCAN single point with Bader charges (42 atoms, 100 k-points): 22 s on 16 vCPUs (AMD EPYC)."]}}